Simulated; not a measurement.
{"material": "amorphous SiO₂/largely crystalline HfO₂ with an oxide layer of Y, at 3.6×10¹⁴ cations/cm²", "family": "thinner and thicker dipole layers between amorphous silica and largely crystalline hafnia", "design": {"dopant": "Y", "codopant": null, "share": 50, "cations": 4}, "added_cations_1e14_per_cm2": {"Y": 3.63}, "method": "Learned potentials made this structure. NEP89 quenched the two films, and PET-MAD relaxed them, and then, with every mass set to 25 u, melted the middle of the stack at 5000 K, held it at 3200 K for 4.5 ps, cooled it to 1400 K in 9 ps and then to 100 K, and relaxed it. r²SCAN at 500 eV (PAW, Γ point, dipole correction) then relaxed it for up to 12 steps, towards 0.12 eV/Å. Atoms tagged 0 stayed where the potentials put them, and those tagged 2 moved as one body. The undoped stacks' and crystalline oxides' values were calculated beforehand in the DFT code, with the same PAW files. A threshold shift is the vacuum step of a blank, which is the same stack with a layer of HfO₂, less this stack's. The blank's layer has as many cations as this one. What HSE06 adds to the blank is taken from a blank with eight. No cell was tested for whether bonds still join the silica to the hafnia.", "check_against_measurements": "At this dose the method failed its check. With La, Al and Y, mean shifts from the blank were 0.165 V off, where predicting no shift gives 0.166, though the three came out in the measured order. From the stack with no layer, which wasn't the check's zero, they were 0.05 V off. The measured values were interpolated or scaled from other doses, and the other elements and quantities are unchecked at this one. Measured with Y alone, in other stacks: −0.14 V for 0.1 nm of its oxide, and −0.22 V for 0.7 nm (Zheng et al., IEEE Transactions on Electron Devices, 2022).", "limits": "There is no silicon channel, gate metal or fixed charge, and the layer was put at the interface by hand. The potentials have no explicit long-range electrostatics. PET-MAD's energies favour large dipoles more than r²SCAN's do, so it probably exaggerates differences between layers. The slab's free faces can set its gap. The melt's height is fixed by an assumed volume for each oxide, which the added thickness mostly repeats.", "note": "This is one small glass. Its step scatters from glass to glass by 0.6 to 1.2 V, depending on the layer, so only the mean of many is a prediction. A state's shares are as the DFT code divides it among the atoms, and another division would give other shares.", "zero_of_the_shifts": "The blank only adds HfO₂ to HfO₂, which should shift nothing, yet its vacuum step lies 0.21 ± 0.05 V from that of the stack with no layer, for an unknown cause. So the zero of these shifts is unsure by about that much, and those from the blank were mostly more negative than the measured ones. This layer's mean shift is negative from the blank and positive from the stack with no layer, so the calculation doesn't show which way it moves a threshold.", "threshold_shift_of_all_cells_V": {"mean": -0.165, "standard_error": 0.071, "cells": 128, "mean_from_the_stack_with_no_layer": 0.048}, "r2SCAN": {"vacuum_step_hafnia_less_silica_eV": -1.869, "slab_gap_eV": 4.218, "highest_filled_state_shares": {"O": 0.94, "Si": 0.03, "Hf": 0.0, "Y": 0.02}, "lowest_empty_state_shares": {"O": 0.39, "Si": 0.0, "Hf": 0.61, "Y": 0.0}, "threshold_shift_V": -0.086, "largest_force_left_eV_per_angstrom": 0.067, "dopants": {"Y": {"effective_coordination_number": 5.15, "oxygen_bond_angstrom": 2.248, "share_of_its_oxygens_on_Si": 0.56, "share_of_its_oxygens_on_Hf": 0.5}}, "Si_O_Si_bridges": 43, "oxygens_on_one_Si": 10, "O_O_bonds": 0}, "structure_from_the_learned_potentials": {"cell_angstrom": [10.5, 10.5, 28.0], "elements": "O O O O O Si O Si O O O O Si O Si O Si O Si O O O O Si O Si Si Si O Si O O O Si O Si Si O Si Si O O Si O O Si O Si O O O O O O O Si Si O O O O Si O O O O O O Si O O Si O O O O Hf O Hf Hf Hf Hf O O O O O O O Hf O O O O O O Hf O Hf Hf O O O O O O Hf O O O O Hf O Hf O O O Hf O Hf O O O O Hf O O O O O Hf Hf Hf O O Hf Hf O O Hf O Hf Hf Hf Y Y O Y O O O Y O O", "tags": "1110100010101001100111111110100100011111110100100011001110100000010000101121112222212122212111212212111121221121212122222211221222121111121121121111111111", "positions_angstrom": [[3.918, 2.062, 10.226], [2.351, 7.707, 9.91], [8.333, 7.435, 12.152], [7.817, 4.798, 8.051], [0.012, 3.908, 12.154], [1.522, 1.25, 6.3], [5.402, 3.393, 7.794], [4.64, 0.647, 6.431], [6.094, 2.942, 14.129], [2.52, 8.545, 5.48], [4.32, 4.772, 9.798], [1.077, 5.396, 6.781], [4.414, 0.652, 9.515], [9.558, 6.74, 8.012], [8.636, 4.002, 6.895], [9.517, 1.069, 9.452], [2.123, 6.707, 11.166], [3.071, 0.876, 6.186], [10.462, 2.067, 8.654], [6.448, 0.316, 12.964], [4.22, 1.578, 12.957], [7.624, 6.951, 9.622], [4.52, 3.995, 12.184], [8.926, 4.091, 11.628], [8.159, 10.368, 11.166], [0.742, 9.791, 15.642], [5.633, 1.39, 13.852], [1.106, 8.886, 6.198], [8.269, 4.765, 12.89], [4.436, 5.568, 5.799], [0.708, 10.421, 5.737], [0.738, 2.968, 9.75], [4.964, 9.688, 5.798], [10.241, 6.297, 6.593], [1.336, 2.779, 5.695], [6.618, 10.108, 11.515], [4.696, 5.352, 11.256], [10.351, 1.069, 12.095], [3.792, 2.569, 11.764], [9.146, 1.138, 11.057], [6.155, 5.937, 11.446], [9.179, 4.984, 10.266], [2.011, 4.146, 6.327], [8.38, 2.604, 11.254], [1.316, 8.785, 7.824], [4.153, 4.334, 8.279], [2.211, 2.929, 11.948], [5.995, 3.208, 6.27], [0.04, 7.7, 5.815], [4.352, 5.691, 7.42], [1.702, 5.238, 10.538], [2.155, 8.249, 19.018], [7.597, 3.036, 6.164], [9.241, 5.176, 5.925], [3.139, 10.146, 9.478], [1.178, 3.81, 11.01], [7.134, 7.229, 11.154], [9.753, 3.099, 7.636], [6.205, 8.557, 11.336], [5.626, 4.54, 5.405], [3.855, 8.33, 7.719], [4.02, 8.399, 6.089], [4.667, 7.1, 5.353], [5.421, 1.825, 5.666], [1.115, 1.322, 7.845], [5.644, 0.318, 10.46], [2.792, 3.655, 7.68], [5.012, 0.698, 8.016], [2.661, 8.774, 8.741], [3.067, 4.83, 5.285], [3.62, 6.422, 11.793], [8.626, 5.834, 8.981], [4.36, 3.011, 16.69], [5.715, 2.871, 18.85], [2.247, 1.971, 22.714], [4.252, 7.991, 17.45], [3.78, 9.616, 18.604], [5.755, 10.417, 18.9], [7.497, 8.369, 22.287], [2.245, 5.783, 21.191], [0.496, 8.37, 22.289], [0.497, 3.119, 22.289], [7.497, 6.896, 20.899], [9.307, 0.248, 19.122], [0.496, 9.621, 20.704], [1.646, 0.59, 15.202], [0.497, 1.648, 20.899], [5.748, 7.224, 22.713], [0.497, 4.37, 20.706], [5.71, 6.533, 17.041], [9.244, 9.663, 22.66], [7.19, 7.882, 17.43], [0.582, 5.803, 17.259], [0.55, 2.712, 17.005], [9.245, 1.971, 22.712], [9.306, 2.521, 15.021], [3.997, 8.369, 22.29], [7.495, 1.646, 20.898], [5.757, 1.4, 17.185], [5.746, 5.782, 21.191], [9.145, 6.27, 15.323], [9.217, 5.476, 19.042], [2.327, 5.522, 19.101], [3.809, 0.57, 17.255], [2.246, 7.222, 22.715], [7.515, 5.324, 17.118], [5.745, 0.533, 21.188], [9.246, 7.222, 22.714], [7.595, 0.345, 17.101], [9.487, 8.27, 18.398], [3.994, 4.369, 20.708], [0.529, 9.584, 18.609], [7.496, 9.62, 20.703], [2.336, 6.901, 17.574], [3.994, 9.619, 20.705], [2.387, 3.062, 18.493], [2.244, 9.664, 22.663], [2.246, 0.534, 21.189], [0.497, 6.897, 20.9], [9.246, 0.534, 21.188], [5.746, 1.973, 22.714], [5.746, 4.414, 22.665], [10.349, 0.03, 16.836], [9.217, 3.003, 18.597], [7.496, 3.118, 22.289], [3.996, 1.647, 20.9], [2.37, 3.154, 14.924], [3.996, 6.895, 20.903], [7.494, 4.37, 20.706], [2.243, 4.414, 22.666], [7.453, 3.998, 18.625], [9.246, 5.783, 21.19], [7.724, 9.515, 18.547], [3.767, 5.511, 16.946], [5.813, 5.697, 15.227], [2.452, 2.037, 16.591], [4.064, 4.126, 18.552], [9.246, 4.412, 22.662], [2.121, 0.3, 19.076], [9.166, 1.792, 16.889], [5.747, 9.664, 22.662], [0.544, 4.139, 18.531], [9.092, 6.617, 17.278], [3.996, 3.118, 22.29], [9.865, 7.308, 13.503], [7.768, 4.338, 14.92], [7.318, 2.829, 16.833], [4.323, 4.175, 14.775], [5.689, 5.553, 18.921], [1.451, 8.666, 16.638], [10.388, 9.148, 14.496], [0.612, 2.148, 13.763], [1.116, 7.12, 12.298], [5.45, 0.78, 15.307]]}, "structure_after_r2SCAN": {"cell_angstrom": [10.5, 10.5, 28.0], "elements": "O O O O O Si O Si O O O O Si O Si O Si O Si O O O O Si O Si Si Si O Si O O O Si O Si Si O Si Si O O Si O O Si O Si O O O O O O O Si Si O O O O Si O O O O O O Si O O Si O O O O Hf O Hf Hf Hf Hf O O O O O O O Hf O O O O O O Hf O Hf Hf O O O O O O Hf O O O O Hf O Hf O O O Hf O Hf O O O O Hf O O O O O Hf Hf Hf O O Hf Hf O O Hf O Hf Hf Hf Y Y O Y O O O Y O O", "tags": "1110100010101001100111111110100100011111110100100011001110100000010000101121112222212122212111212212111121221121212122222211221222121111121121121111111111", "positions_angstrom": [[3.884, 2.064, 10.168], [2.376, 7.683, 9.91], [8.25, 7.397, 12.139], [7.817, 4.798, 8.051], [-0.021, 3.836, 12.154], [1.522, 1.25, 6.3], [5.402, 3.393, 7.794], [4.64, 0.647, 6.431], [6.026, 2.692, 14.073], [2.52, 8.545, 5.48], [4.296, 4.745, 9.804], [1.077, 5.396, 6.781], [4.376, 0.645, 9.488], [9.558, 6.74, 8.012], [8.636, 4.002, 6.895], [9.494, 1.034, 9.371], [2.127, 6.664, 11.151], [3.071, 0.876, 6.186], [10.462, 2.067, 8.654], [6.436, 0.135, 12.917], [4.165, 1.43, 12.857], [7.597, 6.92, 9.607], [4.485, 3.903, 12.178], [8.907, 4.012, 11.579], [8.076, 10.301, 11.015], [0.636, 9.417, 15.542], [5.551, 1.164, 13.77], [1.106, 8.886, 6.198], [8.233, 4.671, 12.845], [4.436, 5.568, 5.799], [0.708, 10.421, 5.737], [0.714, 2.941, 9.769], [4.964, 9.688, 5.798], [10.241, 6.297, 6.593], [1.336, 2.779, 5.695], [6.566, 10.002, 11.434], [4.668, 5.282, 11.272], [10.288, 0.934, 11.99], [3.753, 2.492, 11.72], [9.088, 1.051, 10.954], [6.139, 5.842, 11.431], [9.175, 4.965, 10.264], [2.011, 4.146, 6.327], [8.359, 2.537, 11.18], [1.316, 8.785, 7.824], [4.153, 4.334, 8.279], [2.179, 2.85, 11.945], [5.995, 3.208, 6.27], [0.04, 7.7, 5.815], [4.352, 5.691, 7.42], [1.708, 5.182, 10.54], [2.033, 7.816, 18.918], [7.597, 3.036, 6.164], [9.241, 5.176, 5.925], [3.095, 10.155, 9.468], [1.166, 3.769, 11.027], [7.073, 7.158, 11.126], [9.753, 3.099, 7.636], [6.119, 8.468, 11.242], [5.626, 4.54, 5.405], [3.855, 8.33, 7.719], [4.02, 8.399, 6.089], [4.667, 7.1, 5.353], [5.421, 1.825, 5.666], [1.115, 1.322, 7.845], [5.563, 0.283, 10.469], [2.792, 3.655, 7.68], [5.012, 0.698, 8.016], [2.661, 8.774, 8.741], [3.067, 4.83, 5.285], [3.604, 6.358, 11.814], [8.626, 5.834, 8.981], [4.256, 2.618, 16.615], [5.597, 2.427, 18.759], [2.126, 1.495, 22.609], [4.139, 7.571, 17.374], [3.663, 9.194, 18.496], [5.639, 9.977, 18.802], [7.376, 7.892, 22.182], [2.125, 5.306, 21.086], [0.376, 7.894, 22.184], [0.376, 2.642, 22.184], [7.376, 6.419, 20.794], [9.192, -0.185, 19.02], [0.375, 9.144, 20.6], [1.524, 0.227, 15.094], [0.377, 1.171, 20.794], [5.627, 6.747, 22.608], [0.376, 3.894, 20.601], [5.602, 6.146, 16.959], [9.124, 9.186, 22.555], [7.081, 7.469, 17.355], [0.472, 5.386, 17.173], [0.437, 2.302, 16.886], [9.125, 1.495, 22.608], [9.193, 2.203, 14.912], [3.877, 7.892, 22.185], [7.375, 1.17, 20.794], [5.646, 0.991, 17.094], [5.625, 5.306, 21.086], [9.067, 5.901, 15.27], [9.102, 5.03, 18.945], [2.227, 5.085, 18.991], [3.705, 0.15, 17.153], [2.126, 6.746, 22.61], [7.4, 4.916, 17.023], [5.625, 0.057, 21.083], [9.126, 6.745, 22.609], [7.475, -0.062, 16.992], [9.376, 7.861, 18.296], [3.874, 3.892, 20.603], [0.415, 9.171, 18.493], [7.375, 9.143, 20.598], [2.22, 6.482, 17.479], [3.874, 9.142, 20.601], [2.27, 2.634, 18.387], [2.123, 9.187, 22.558], [2.125, 0.057, 21.084], [0.376, 6.42, 20.795], [9.126, 0.058, 21.083], [5.626, 1.496, 22.609], [5.625, 3.938, 22.56], [10.224, -0.362, 16.729], [9.102, 2.573, 18.471], [7.376, 2.642, 22.184], [3.876, 1.17, 20.795], [2.27, 2.815, 14.876], [3.875, 6.419, 20.798], [7.374, 3.893, 20.601], [2.123, 3.937, 22.561], [7.331, 3.564, 18.514], [9.126, 5.306, 21.085], [7.613, 9.108, 18.441], [3.656, 5.102, 16.824], [5.72, 5.375, 15.142], [2.354, 1.633, 16.498], [3.949, 3.7, 18.449], [9.125, 3.936, 22.557], [2.001, -0.126, 18.968], [9.042, 1.403, 16.75], [5.626, 9.188, 22.557], [0.427, 3.706, 18.418], [8.974, 6.209, 17.21], [3.876, 2.642, 22.185], [9.77, 6.924, 13.418], [7.677, 4.032, 14.834], [7.194, 2.422, 16.73], [4.204, 3.868, 14.746], [5.57, 5.112, 18.82], [1.371, 8.311, 16.55], [10.276, 8.751, 14.42], [0.533, 1.893, 13.709], [1.087, 7.03, 12.271], [5.29, 0.497, 15.186]]}, "run_times": ["melt and quench of 2 cells with the learned potential PET-MAD, 64 runs (154 atoms): 2,004 to 4,438 s each on 4 vCPUs (AMD EPYC, Intel Xeon).", "r²SCAN relaxation, 128 runs (154 atoms): 98 to 738 s each on 16 vCPUs (AMD EPYC, Intel Xeon).", "HSE06 single point, 4 runs (154 atoms): 364 to 607 s each on 16 vCPUs (AMD EPYC)."]}